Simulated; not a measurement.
{"formula": "Sr2InGa2", "space_group": "C2/m", "property": "surface energy and work function", "of": {"face": "(0 1 0)", "termination": "Sr2InGa2, with Sr2InGa2 at 2.38 Å beneath it as cut"}, "method": {"name": "r²SCAN on a slab", "program": "dft", "known_error": "In our r²SCAN tests, work functions were 0.2 eV too low on average and up to 0.7 (37 faces of 16 crystals), and five elements' mean surface energies within 21% of measurement; compounds' are untested."}, "notes": ["The surface stress is rough: in our test on one face of a metal, it went from 0.8 to 1.9 N/m with the mesh and the thickness.", "The cut breaks 16.8 Sr–Ga (3.30 to 3.54 Å), 6.7 Sr–In (3.37 to 3.58 Å), 5.0 Sr–Sr (4.10 to 4.13 Å) and 3.4 In–Ga (2.84 Å) bonds per nm², for the two new faces together.", "The slab is bare and stoichiometric. A learned potential (PET-OMat) chose its cut and starting positions, from which r²SCAN relaxed it. A reconstruction may have been missed, and no other thickness was tried."], "structure": {"cell": {"a": 11.665, "b": 4.756, "c": 11.616, "beta": 118.5}, "sites": [["Sr", "4i", 0.0058, 0, 0.3262], ["Sr", "4i", 0.1892, 0, 0.1061], ["In", "4i", 0.2793, 0, 0.65], ["Ga", "4i", 0.3682, 0, 0.4504], ["Ga", "4i", 0.4819, 0, 0.1042]], "relaxed_in": "r²SCAN", "starting_structure": "a calculated one from the Alexandria database", "slab": {"atoms": 50, "thickness_A": 11.9, "surface_cell": {"a": 11.62, "b": 11.66, "gamma": 61.5}}}, "values": {"surface_energy_J_per_m2": 0.8, "work_function_eV": 3.18, "tensile_surface_stress_averaged_over_directions_N_per_m": 0.6, "outer_atoms_move_out_from_slab_middle_A": {"Ga": {"least": -0.28, "greatest": 0.04}, "In": 0.07, "Sr": 0.06}}, "ground_state": {"method": "r²SCAN", "program": "dft", "energy_above_hull_meV_per_atom": 54, "magnetic_order": "none"}, "run_times": {"this_property": ["The learned potential PET-OMat, first guess at the structure, which DFT may not use (10 atoms): 12 s on 4 vCPUs (AMD EPYC).", "The learned potential PET-OMat, screening and relaxations of candidate slabs, 3 runs (at most 112 atoms): from 30 s (1 face) to 4.5 min (14 faces) on 16 vCPUs (AMD EPYC), summing to 6.1 min.", "r²SCAN relaxation in a fixed cell, 3 runs (cell with vacuum): from 30 s (20 atoms, 64 k-points, 5 steps) to 60 s (50 atoms, 16 k-points, 6 steps) on 16 vCPUs (AMD EPYC), summing to 2.2 min.", "r²SCAN single point, 6 runs: from 32 s (10 atoms, 864 k-points) to 1.9 min (20 atoms, 144 k-points, cell with vacuum) on 16 vCPUs, summing to 5.3 min.", "Together these used 3.7 vCPU-hours.", "These runs were for 3 cuts of its faces together."]}}